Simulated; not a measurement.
{"formula": "InGaZrBr6", "space_group": "P-31c", "property": "spin–orbit splittings at the band edges", "method": {"name": "r²SCAN with spin–orbit coupling", "program": "dft", "known_error": "In our tests on 11 semiconductors with no atom heavier than tellurium, r²SCAN's split-off energies were typically 5% under the measured ones (in Carrier and Wei, arXiv:cond-mat/0403409), while its gaps are usually too narrow, and its spin splittings have had only one test against measurement (Sakano et al., arXiv:1205.3005)."}, "notes": ["The bands, and so the gap, were made self-consistent with spin–orbit coupling, with no atom moved.", "The crystal has an inversion, which with time reversal keeps every level twofold, so no band's spins are split.", "Coordinates of k are in the reciprocal axes of the conventional cell.", "The remaining notes are on the crystal's structure and ground state.", "The gap of a halide in r²SCAN+rVV10 is typically 25 to 35% too narrow, by our tests."], "structure": {"cell": {"a": 7.459, "c": 12.742}, "sites": [["In", "2b", 0, 0, 0], ["Ga", "2c", "1/3", "2/3", 0.25], ["Zr", "2d", "2/3", "1/3", 0.25], ["Br", "12i", 0.0379, 0.385, 0.6305]], "relaxed_in": "r²SCAN+rVV10", "starting_structure": "a calculated one from the Alexandria database"}, "values": {"r²SCAN_gap_without_the_coupling_eV": 1.77, "r²SCAN_gap_with_the_coupling_eV": 1.75, "valence_top_at": "Γ", "conduction_bottom_at": "near k = (0.67, −0.33, 0.25)", "valence_spin_splitting_meV": 0, "valence_spin_splitting_coefficient_α_eV_Å": 0, "conduction_spin_splitting_meV": 0, "conduction_spin_splitting_coefficient_α_eV_Å": 0}, "ground_state": {"method": "r²SCAN+rVV10", "program": "dft", "energy_above_hull_meV_per_atom": 59, "magnetic_order": "none"}, "notes_on_the_results": {"notes": ["Without the coupling, neither edge is a threefold level that lies clear of the other bands, so no split-off energy is given."]}, "run_times": {"this_property": ["r²SCAN single point, 2 runs (18 atoms): 5 s (18 k-points) and 7 s (75 k-points) on 4 vCPUs (AMD EPYC).", "r²SCAN single point with band energies (18 atoms, 18 k-points, bands at 25 k-points): 8 s on 16 vCPUs (Intel Xeon).", "r²SCAN single point with band energies (18 atoms, 18 k-points, bands at 9 k-points): 7 s on 4 vCPUs (AMD EPYC).", "r²SCAN+SOC single point with band energies (18 atoms, 18 k-points, with a search for the band edges over many further k-points): 8 s on 16 vCPUs (AMD EPYC).", "Together these used 5.5 vCPU-minutes."]}}